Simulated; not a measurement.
{"formula": "RbAuSiS3", "space_group": "C2/m", "property": "relaxed structure and formation energy", "method": {"name": "r²SCAN+rVV10", "program": "dft"}, "notes": ["The values with spin–orbit coupling rest on a further run, with no atom moved. All the others leave it out.", "The hull is built from a list of measured and predicted phases of these elements, in the same method. Most of those were relaxed by a learned potential and then loosely by DFT, which in a few left the potential's cell as it was.", "In our tests the cohesive energies of 22 transition metals missed by 0.4 eV per atom on average, and a compound carries its elements' errors in proportion.", "A label such as S1 counts that element's sites, in the structure's order.", "The formation energy is relative to bcc Rb, fcc Au, diamond Si and orthorhombic S₈.", "Our list of phases has no other structure of this formula, so none was compared.", "The gap in r²SCAN+rVV10 is typically 20 to 30% too narrow, by our tests."], "values": {"formation_energy_eV_per_atom": -0.886, "energy_above_hull_meV_per_atom": 15, "cohesive_energy_eV_per_atom": 4.0, "band_gap_eV": 2.07, "gap_is_direct": false, "least_direct_gap_eV": 2.41, "density_g_per_cm3": 4.19, "volume_Å3_per_atom": 26.84, "magnetic_order": "none", "formation_energy_with_spin_orbit_eV_per_atom": -0.879, "band_gap_with_spin_orbit_eV": 2.0, "least_direct_gap_with_spin_orbit_eV": 2.33, "dimensions_of_bonding": 3, "is_polar": false, "nearest_neighbours_Å": {"Si–S": 2.1, "Au–S": 2.3, "Rb–S": 3.48}, "neighbours": {"Rb": "8 S at 3.48 to 3.76 Å and 2 Au at 3.76 Å [1 more S at 4.44 Å]", "Au": "2 S at 2.30 Å (179° apart)", "Si": "4 S (2 at 2.10, 1 at 2.16 and 1 at 2.18 Å) [SiS₄ tetrahedron, angles 98 to 118°]", "S1": "2 Si at 2.16 and 2.18 Å (82° apart) and 2 Rb at 3.55 Å", "S2": "1 Si at 2.10 Å, 1 Au at 2.30 Å (Si–S–Au 98°) and 3 Rb (1 at 3.48, 1 at 3.61 and 1 at 3.76 Å)"}, "shortest_distances_of_other_pairs_Å": {"Si–Si": 2.84, "Au–Si": 3.32, "Au–Au": 3.47, "Rb–Si": 3.97}, "lowest_mixture_of_other_formulas": [{"formula": "Rb2Si2S5", "space_group": "C2/c", "share_of_atoms": 0.75, "formation_energy_eV_per_atom": -1.181, "structure_is_by_analogy": true}, {"formula": "AuS", "space_group": "C2/m", "share_of_atoms": 0.167, "formation_energy_eV_per_atom": -0.089, "structure_is_from": "our own calculations"}, {"formula": "Au", "share_of_atoms": 0.083}], "energy_above_that_mixture_meV_per_atom": 15}, "structure": {"cell": {"a": 12.617, "b": 7.046, "c": 7.78, "beta": 111.34}, "sites": [["Rb", "4i", 0.1528, 0, 0.729], ["Au", "4g", 0, 0.2465, 0], ["Si", "4i", 0.4356, 0, 0.6163], ["S", "4i", 0.3823, 0, 0.317], ["S", "8j", 0.1195, 0.244, 0.3051]], "relaxed_in": "r²SCAN+rVV10", "before_relaxation": {"source": "a calculated one from the Alexandria database", "space_group": "C2/m", "cell": {"a": 13.051, "b": 7.277, "c": 8.124, "beta": 109.58}, "sites": [["Rb", "4i", 0.1563, 0, 0.7057], ["Au", "4g", 0, 0.2585, 0], ["Si", "4i", 0.4444, 0, 0.6241], ["S", "4i", 0.3826, 0, 0.3384], ["S", "8j", 0.1072, 0.2511, 0.2934]]}}, "notes_on_the_results": {"notes": ["DFT reaches this structure both by itself and after a learned potential has taken the relaxation's first steps. No distortion of lower symmetry was looked for, except any that an order of spins or orbitals brings, so the crystal may be unstable against one.", "Through its 4 S, Si shares an edge with 1 Si. That count leaves out Rb and Au.", "No moments survive from a start with parallel spins.", "The band gap is indirect, from Γ to the zone-boundary point k = (0, 0, 0.5). The least direct gap lies at a point near k = (0.06, 0, −0.44). Here k is in the reciprocal axes of the conventional cell."], "on_the_method": {"known_error": "On compounds with a large volume per atom in our tests, it missed measured formation enthalpies by 0.06 eV per atom and volumes by 1.7% on average. Its competing phases and elements may have used any of our builds. Put on one zero, their energies agreed within 0.13 meV per atom in nine of ten, but about one magnetic run in fifty ended in another state."}}, "run_times": {"relaxation_and_ground_state": ["The learned potential PET-MAD, first guess at the structure, which DFT may not use (12 atoms): 12 s on 4 vCPUs (AMD EPYC).", "r²SCAN+rVV10 single point, 3 runs (12 atoms): from 15 s (3×3×3 k-mesh) to 30 s (30 k-points, spin-polarised) on 4 vCPUs (Intel Xeon), summing to 73 s.", "r²SCAN+rVV10 single point (12 atoms, 135 k-points): 9 s on 16 vCPUs (Intel Xeon).", "r²SCAN+rVV10 relaxation, 3 runs (12 atoms): from 8 s (30 k-points, 8 steps) to 8 s (3×3×3 k-mesh, 2 steps) on 16 vCPUs, summing to 24 s.", "r²SCAN+rVV10 single point with band energies (12 atoms, 30 k-points, bands at 75 k-points): 11 s on 16 vCPUs (Intel Xeon).", "r²SCAN+rVV10 single point with band energies, 2 runs (12 atoms, 30 k-points): 13 s (bands at 11 k-points) and 20 s (bands at 22 k-points) on 4 vCPUs (Intel Xeon).", "r²SCAN+rVV10+SOC single point with band energies (12 atoms, 3×3×3 k-mesh, bands at 12 k-points): 12 s on 16 vCPUs (Intel Xeon).", "Together these used 23 vCPU-minutes."]}}